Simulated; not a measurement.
{"formula": "EuAuGe", "space_group": "Imm2", "property": "Mössbauer parameters", "of": {"nucleus": "197Au"}, "method": {"name": "r²SCAN", "program": "dft", "known_error": "Those of linear gold(I) were 11 to 38% too small, and those of square-planar gold(III) up to 1.9 mm/s off, most of all where the measured one is near zero. These runs use the DFT code's usual PAW data, as the ground state did."}, "notes": ["The hyperfine field rests on the calculated magnetic order, leaves out its orbital and dipolar parts, which can be as large, and isn't given as a value. It has hardly been tested at this nucleus, and may be several times off.", "Spin–orbit coupling is left out, which can move the gradients at and beside Eu and Au. In our tests it moved some heavy elements' by next to nothing, and Bi's in Bi₂Se₃ by over half.", "The gradients are those of the magnetic state, whose order, uneven filling of the orbitals or slight distortion can give a site a gradient or an asymmetry that the structure's symmetry forbids.", "The line was fitted to shifts from −1.47 to +2.45 mm/s, so one outside that range may be further off.", "The remaining notes are on the crystal's structure and ground state.", "r²SCAN puts Eu's filled 4f levels too high, which narrows the gap of a compound of divalent Eu or closes it, and its volume can be 5% too small.", "r²SCAN can choose the wrong magnetic order in a metal."], "structure": {"cell": {"a": 4.59, "b": 7.388, "c": 7.875}, "sites": [["Eu", "2a", 0, 0, 0], ["Eu", "2b", 0, 0.5, 0.0732], ["Au", "4d", 0, 0.2177, 0.371], ["Ge", "4d", 0, 0.3116, 0.7026]], "relaxed_in": "r²SCAN", "starting_structure": "a measured one from the Crystallography Open Database"}, "values": {"sites": {"Au": {"isomer_shift_mm_per_s": null, "quadrupole_splitting_mm_per_s": 4.14, "Vzz_1e21_V_per_m2": 38.9, "asymmetry": 0.12, "Vzz_axis": "at 88° to its shortest bond (to Ge)", "contact_hyperfine_field_T": null}}}, "ground_state": {"method": "r²SCAN", "program": "dft", "energy_above_hull_meV_per_atom": 0, "magnetic_order": "ferromagnetic"}, "notes_on_the_results": {"notes": ["The parameters are for atoms at rest. Velocities are for the γ ray of 77.3 keV. The splitting has the sign of eQVzz, for the ground level's tabulated quadrupole moment Q of +547 mb (Stone, IAEA, INDC(NDS)-0833, 2021).", "At Au the isomer shift comes out as +4.07 mm/s.", "At Au the calculation gives a contact hyperfine field of −40.9 T, counted as positive along the crystal's net spin moment.", "By Löwdin's projections in the DFT code, Au's d orbitals hold 9.58 electrons, and dxy + dx²−y² − (dxz + dyz)/2 − dz² is −0.04, with z along the axis of Vzz. These counts move charge from anions to cations, so they compare only between sites with like neighbours, and to about 0.03 electron. A positive imbalance makes Vzz more positive, but uneven p orbitals, which aren't counted, often outweigh it.", "The isomer shift is against a source in Pt, from the density at the nucleus by a straight line that is fitted to the measured shifts of 12 sites. It misses those by nearly a fifth of their range, so the shift isn't given as a value.", "The remaining notes are on the crystal's structure and ground state.", "Spin–orbit coupling takes the ground state's density of states at the Fermi level from 0.45 to 0.58 per eV per atom."]}, "run_times": {"this_property": ["r²SCAN single point with electric field gradients (6 atoms, 3,072 k-points, spin-polarised): 3.7 min on 16 vCPUs (Intel Xeon).", "r²SCAN single point with electric field gradients on a coarser k-mesh as a check (6 atoms, 1,440 k-points, spin-polarised): 5.5 min on 4 vCPUs (Intel Xeon).", "r²SCAN single point (6 atoms, 1,024 k-points, spin-polarised): 55 s on 16 vCPUs (AMD EPYC).", "Together these used 96 vCPU-minutes."]}}